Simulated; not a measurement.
{"formula": "K5AgO2Cl2", "space_group": "Cmmm", "property": "Bader charges", "method": {"name": "r²SCAN+rVV10, with Bader's analysis of the density", "program": "our DFT code", "known_error": "In our tests on over 100 crystals, our DFT code's and VASP's mean charges of an element differed by 0.01 e in the median, and by about 0.3 e at most, in perchlorates, where our DFT code's match a calculation with all the electrons."}, "notes": ["A Bader charge is not an oxidation state: in a salt it's usually smaller, and in an alloy it also counts how the atoms share the space.", "Our own script averages the atoms' charges, and gives any maximum of the density on a bond between two like atoms of a non-metal or metalloid to those atoms.", "The remaining notes are on the crystal's structure and ground state.", "r²SCAN+rVV10 puts Cu's and Ag's filled d levels too high, so such a compound's gap is typically 0.8 to 1.5 eV too narrow, and can close."], "structure": {"cell": {"a": 9.004, "b": 10.494, "c": 5.209}, "sites": [["K", "2a", 0, 0, 0], ["K", "4e", 0.25, 0.25, 0], ["K", "4h", 0.28, 0, 0.5], ["Ag", "2b", 0.5, 0, 0], ["O", "4g", 0.2763, 0, 0], ["Cl", "4j", 0, 0.2011, 0.5]], "relaxed_in": "r²SCAN+rVV10", "starting_structure": "a calculated one, made by putting other elements into a structure from the Materials Project or the Crystallography Open Database and relaxing it with the learned potential PET-OMat"}, "values": {"mean_charges_e": {"K": 0.82, "Ag": 0.26, "O": -1.31, "Cl": -0.86}, "mean_basin_volumes_Å3": {"K": 21.0, "Ag": 29.2, "O": 16.7, "Cl": 39.2}}, "ground_state": {"method": "r²SCAN+rVV10", "program": "our DFT code", "energy_above_hull_meV_per_atom": 5, "magnetic_order": "none"}, "run_times": {"this_property": ["Our DFT code, r²SCAN+rVV10 single point with Bader charges (10 atoms, 144 k-points): 32 s on 4 vCPUs (Intel Xeon)."]}}